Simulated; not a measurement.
{"formula": "Nb6Ru2Al", "space_group": "C2/m", "property": "optical response and colour of a metal", "method": {"name": "r²SCAN", "program": "dft", "known_error": "In our tests on 21 metals, its reflectance near 633 nm missed the measured one by 4 percentage points in the median, but by 19 to 28 in copper, TiN and AuAl₂, and in an earlier test by 38 in VN."}, "notes": ["The spectrum is that of independent particles, without local fields or spin–orbit coupling. The free electrons' damping isn't calculated, but taken as 0.1 eV. The transitions between bands are smeared by 0.1 eV, and their lifetimes, which would smooth peaks and dips, are left out.", "A reflectance is a flat surface's at normal incidence, and the colour is that of its mirror reflection in daylight. They and ε are means over polarisations. The film is free-standing and has that mean ε, and the sunlight is AM1.5G. The sphere is far smaller than the wavelength, and a value for a range is a mean over photon energy.", "The lowest plasmon is taken as the first energy at which ε₁ rises through zero with an ε₂ under 2, or under 5 if that zero is sharp. The strongest peak of energy loss can lie far higher. Over 8 eV ε₁ often grazes zero, so the plasmon can be many eV wide, and another zero could have counted. Its energy hasn't been tested against measurement."], "values": {"unscreened_plasma_energy_of_free_electrons_eV": 4.19, "least_unscreened_plasma_energy_over_polarisations_eV": 3.37, "polarisation_of_plasmon_and_onset": "in the direction in which the crystal conducts best", "lowest_plasmon_eV": 14.59, "interband_onset_eV": null, "reflectance_percent": {"450 nm": 58, "550 nm": 63, "633 nm": 64, "650 nm": 64}, "permittivity_at_633_nm": {"ε1": -3.7, "ε2": 34}, "interband_ε2": {"0.5 eV": 95, "0.75 eV": 68, "1 eV": 57, "1.25 eV": 50, "1.5 eV": 45, "2 eV": 33, "3 eV": 21, "5 eV": 15}, "plasmonic_quality_−ε1/ε2_at_633_nm": 0.11, "colour_CIELAB": {"L*": 83, "a*": 0, "b*": 4, "C*": 4}, "sunlight_absorbed_by_an_opaque_piece_percent": 35, "daylight_through_a_10_nm_film_percent": 14, "width_of_hyperbolic_range_eV": 0.0, "absorption_of_a_small_sphere_in_water_um2_per_um3": {"400 to 700 nm": 10, "700 to 1350 nm": 3.1}, "mean_interband_ε2_from_800_to_2500_nm": 60}, "structure": {"cell": {"a": 10.153, "b": 3.214, "c": 9.633, "beta": 109.08}, "sites": [["Nb", "4i", 0.0024, 0, 0.6763], ["Nb", "4i", 0.323, 0, 0.1097], ["Nb", "4i", 0.3301, 0, 0.4408], ["Ru", "4i", 0.3383, 0, 0.7775], ["Al", "2a", 0, 0, 0]], "relaxed_in": "r²SCAN", "starting_structure": "a calculated one from the Alexandria database"}, "ground_state": {"method": "r²SCAN", "program": "dft", "energy_above_hull_meV_per_atom": 42, "magnetic_order": "none"}, "notes_on_the_results": {"notes": ["The free electrons' plasma energy is 4.19 eV (4.9 along b, 4.1 at 38° from c and 3.4 at 19° from a). The plasmon is given for light polarised in the direction in which the crystal conducts best. With the transitions between bands, the lowest plasmon lies at 14.59 eV, where that polarisation's ε₁ rises through zero and ε₂, with the free electrons' part, is 1.8.", "For light polarised in the direction in which the crystal conducts best, the ε₂ of the transitions between bands is already over 1 at 0.3 eV, the lowest energy that is looked at, so no onset is given. A clear window, in which it stays under 1 just above the plasmon, is looked for only where the plasmon lies under 5 eV.", "At 633 nm, by axis, ε is −6.7 + 35i along b, −5.1 + 32i at 54° from a and 0.80 + 34i at 35° from c. Depending on the polarisation, the reflectance runs from 61 to 66%, a contrast of 4 points by the unrounded values.", "The absorption of a small sphere of it in water has no strong, clear peak between 0.5 and 5 eV, but rises to 35 μm² per μm³ by 5 eV. The sphere's plasmon needs ε₁ near −3.5 and a small ε₂.", "From 0.81 eV to 2.02 eV, ε₁ is negative for one polarisation and positive for another. But to count as hyperbolic it has to be larger in size than ε₂ in both, and no such range is 0.05 eV wide. Within that stretch it comes nearest at 1.49 eV, where ε is −9.3 + 49i along b and 8.0 + 41i at 23° from a."]}, "run_times": {"this_property": ["r²SCAN single point with independent-particle optics (9 atoms, 432 k-points, 143 bands, k·p interpolation between the k-points): 3.1 min on 4 vCPUs (AMD EPYC)."]}}